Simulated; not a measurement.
{"formula": "Mg3Ir2Si", "space_group": "Fd-3m", "property": "band gap", "method": {"name": "HSE06, without phonons or spin–orbit coupling", "program": "dft", "known_error": "In our tests HSE06 closed several narrow gaps, of up to 0.3 eV, and an optical one of 0.75 eV. A zero can also be false where the real crystal has a lower symmetry."}, "values": {"band_gap_eV": 0.0, "band_gap_with_spin_orbit_eV": null}, "structure": {"origin_choice": 2, "cell": {"a": 11.582}, "sites": [["Mg", "48f", 0.4254, 0.125, 0.125], ["Ir", "32e", 0.2117, 0.2117, 0.2117], ["Si", "16c", 0, 0, 0]], "relaxed_in": "r²SCAN", "starting_structure": "a guess, made by putting other elements into another crystal's structure, and relaxing or resizing it with learned potentials"}, "ground_state": {"method": "r²SCAN", "program": "dft", "energy_above_hull_meV_per_atom": 0, "band_gap_eV": 0.0, "band_gap_with_spin_orbit_eV": 0.0, "magnetic_order": "none"}, "notes_on_the_results": {"notes": ["HSE06 with spin–orbit coupling wasn't run, since so plain a metal would have no gap with it either."]}, "run_times": {"this_property": ["HSE06 single point with band energies (24 atoms, 4×4×4 k-mesh, bands at 3 k-points): 54 s on 16 vCPUs (AMD EPYC)."]}}